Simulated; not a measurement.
{"formula": "Y5Al4", "space_group": "C2/m", "property": "surface energy and work function", "of": {"face": "(0 0 1)", "termination": "half a plane of Y, with Al at 1.54 Å beneath it as cut"}, "method": {"name": "r²SCAN on a slab", "program": "dft", "known_error": "In our r²SCAN tests on four faces of Fe and Ni, work functions were 0.25 to 1.0 eV too low, and Fe's mean surface energy matched measurement; other magnets' are untested."}, "notes": ["The slab was started in the crystal's magnetic order, and no other was tried at the face.", "The surface stress is rough: in our test on one face of a metal, it went from 0.8 to 1.9 N/m with the mesh and the thickness.", "The cut leaves half of one plane on each side, and a face that ends in a whole plane can have very different values.", "The cut breaks 15.9 Y–Al (3.04 to 3.31 Å) and 15.9 Y–Y (3.51 to 3.78 Å) bonds per nm², for the two new faces together.", "The slab is bare and stoichiometric. A learned potential (PET-OMat) chose its cut and starting positions, from which r²SCAN relaxed it. A reconstruction may have been missed, and no other thickness was tried."], "caution": "The crystal's structure or ground state is in some doubt; see the notes after the results.", "values": {"surface_energy_J_per_m2": 1.22, "work_function_eV": 3.06, "tensile_surface_stress_averaged_over_directions_N_per_m": 1.3, "outer_atoms_move_out_from_slab_middle_A": {"Y": -0.1}}, "structure": {"cell": {"a": 10.913, "b": 4.598, "c": 10.236, "beta": 113.28}, "sites": [["Y", "2a", 0, 0, 0], ["Y", "4i", 0.0981, 0, 0.3927], ["Y", "4i", 0.2455, 0, 0.823], ["Al", "4i", 0.3846, 0, 0.3881], ["Al", "4i", 0.4459, 0, 0.1639]], "relaxed_in": "r²SCAN", "starting_structure": "a calculated one from the Alexandria database", "slab": {"atoms": 36, "thickness_A": 18.8, "surface_cell": {"a": 4.6, "b": 10.91, "gamma": 90.0}}}, "ground_state": {"method": "r²SCAN", "program": "dft", "energy_above_hull_meV_per_atom": 20, "magnetic_order": "ferromagnetic"}, "notes_on_the_results": {"notes": ["Another cut of this face gives 1.23 J/m², as the mean of its two sides.", "The remaining notes are on the crystal's structure and ground state.", "DFT often gives a metal weak moments that the real one lacks, so this one's may not be real."]}, "run_times": {"this_property": ["The learned potential PET-OMat, first guess at the structure, which DFT may not use (9 atoms): 10 s on 4 vCPUs (AMD EPYC).", "The learned potential PET-OMat, screening and relaxations of candidate slabs, 3 runs (at most 96 atoms): from 31 s (1 face) to 4.0 min (15 faces) on 16 vCPUs (AMD EPYC), summing to 5.3 min.", "r²SCAN relaxation in a fixed cell, 4 runs (spin-polarised, cell with vacuum): from 2.9 min (18 atoms, 64 k-points, 4 steps) to 5.3 min (45 atoms, 16 k-points, 5 steps) on 16 vCPUs (Intel Xeon), summing to 18 min.", "r²SCAN single point, 8 runs (spin-polarised): from 2.1 min (9 atoms, 936 k-points) to 7.7 min (36 atoms, 60 k-points, cell with vacuum) on 16 vCPUs (Intel Xeon), summing to 36 min.", "Together these used 16 vCPU-hours.", "These runs were for 4 cuts of its faces together."]}}